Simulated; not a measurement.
{"material": "amorphous SiO₂/largely crystalline HfO₂ with an oxide layer of 75% Ra and 25% Dy", "family": "dipole layers between amorphous silica and largely crystalline hafnia", "design": {"dopant": "Ra", "codopant": "Dy", "share": 25}, "added_cations_1e14_per_cm2": {"Dy": 1.81, "Ra": 5.44}, "method": "Learned potentials made this structure. NEP89 quenched the two films, and PET-MAD relaxed them, and then, with every mass set to 25 u, melted the middle of the stack at 5000 K, held it at 3200 K for 4.5 ps, cooled it to 1400 K in 9 ps and then to 100 K, and relaxed it. r²SCAN in our DFT code at 500 eV (PAW, Γ point, dipole correction) then relaxed it for up to 12 steps, towards 0.12 eV/Å. Atoms tagged 0 stayed where the potentials put them, and those tagged 2 moved as one body. The undoped stacks' and crystalline oxides' values were calculated beforehand in our DFT code, with the same PAW files. A threshold shift is the vacuum step of a blank, which is the same stack with a layer of HfO₂, less this stack's. The learned potential is poor for open 4f shells, so it melted Y in place of Dy, and only the DFT relaxation tells the two apart. There Dy is trivalent, with its 4f electrons held in the core, so their levels are left out of the gap.", "check_against_measurements": "This method missed its check: for six elements, differences between mean shifts were 0.32 V off, where 0.25 was allowed and predicting no change gives 0.44. That supports a large change's direction, and not its size. The other quantities are unchecked. Measured with Dy alone, in other stacks: about −0.25 V from a 1 nm cap, of which an unknown share reached the interface (Van Elshocht et al., Journal of Vacuum Science and Technology B 27, 209, 2009). No measured shift was compared for Ra.", "limits": "There is no silicon channel, gate metal or fixed charge, and the layer was put at the interface by hand. The potentials have no explicit long-range electrostatics. PET-MAD's energies favour large dipoles more than r²SCAN's do, so it probably exaggerates differences between layers. The slab's free faces can set its gap. The melt's height is fixed by an assumed volume for each oxide, which the added thickness mostly repeats.", "note": "This is one small glass. Its step scatters from glass to glass by 0.6 to 1.2 V, depending on the layer, so only the mean of many is a prediction. A state's shares are as our DFT code divides it among the atoms, and another division would give other shares.", "caution": "Some of these results are doubtful; see the notes after them.", "zero_of_the_shifts": "The blank only adds HfO₂ to HfO₂, which should shift nothing, yet its vacuum step lies 0.26 ± 0.05 V from that of the stack with no layer, for an unknown cause. So the zero of these shifts is unsure by about that much, and those from the blank were mostly more negative than the measured ones.", "threshold_shift_of_all_cells_V": {"mean": -1.025, "standard_error": 0.08, "cells": 124, "mean_from_the_stack_with_no_layer": -0.768}, "r2SCAN": {"vacuum_step_hafnia_less_silica_eV": -0.513, "slab_gap_eV": 3.633, "highest_filled_state_shares": {"O": 0.94, "Si": 0.0, "Hf": 0.02, "Ra": 0.01, "Dy": 0.03}, "lowest_empty_state_shares": {"O": 0.66, "Si": 0.08, "Hf": 0.05, "Ra": 0.19, "Dy": 0.03}, "threshold_shift_V": -1.182, "largest_force_left_eV_per_angstrom": 0.109, "dopants": {"Dy": {"effective_coordination_number": 5.1, "oxygen_bond_angstrom": 2.225, "share_of_its_oxygens_on_Si": 0.18, "share_of_its_oxygens_on_Hf": 0.82}, "Ra": {"effective_coordination_number": 4.99, "oxygen_bond_angstrom": 2.743, "share_of_its_oxygens_on_Si": 0.2, "share_of_its_oxygens_on_Hf": 0.8}}, "Si_O_Si_bridges": 46, "oxygens_on_one_Si": 4, "O_O_bonds": 0}, "structure_from_the_learned_potentials": {"cell_angstrom": [10.5, 10.5, 30.0], "elements": "O O O O O Si Si O O O O O O O Si O O Si O O O Si Si Si Si O O Si O O O Si O Si O O O O O O O Si O O O Si O Si O O Si Si O O Si O Si O O Si Si O O O Si O Si O O Si O Si O O O O Hf Hf O Hf Hf O O O O O O O O Hf O O Hf Hf O Hf O Hf Hf O O O Hf O Hf Hf O Hf O Hf O O O O Hf O Hf Hf O Hf O Hf O Hf O O O O O O O O O O O O O O O Hf Hf Hf O O Ra O O O Ra Dy Dy Ra O Ra Ra O O O Ra O O", "tags": "00010000110000011110000101110100111110010010011010111110110100111001111021121221221111122221212221111121122211212212122211121112221211222121211211111111111111111", "positions_angstrom": [[8.595, 2.858, 5.262], [7.49, 2.323, 7.573], [4.572, 2.184, 7.857], [4.012, 4.026, 12.56], [8.938, 7.068, 8.514], [7.246, 3.088, 6.164], [4.482, 1.883, 6.268], [7.182, 4.684, 6.446], [2.373, 5.624, 18.076], [4.744, 0.152, 9.57], [0.291, 10.341, 7.927], [3.583, 8.041, 5.81], [9.866, 8.601, 6.221], [5.073, 6.066, 6.375], [10.054, 2.414, 5.865], [9.978, 4.633, 11.648], [1.959, 5.575, 12.087], [4.65, 1.77, 9.383], [3.311, 2.301, 10.103], [5.875, 2.416, 5.584], [7.478, 7.368, 6.412], [3.532, 6.531, 6.414], [8.811, 2.454, 8.495], [4.305, 8.074, 11.934], [6.568, 6.095, 6.949], [8.773, 3.768, 9.41], [3.739, 8.384, 10.461], [4.136, 2.522, 13.237], [2.935, 6.519, 7.935], [3.452, 4.959, 9.992], [10.207, 0.818, 5.527], [3.209, 9.513, 6.398], [3.175, 1.39, 12.508], [10.006, 8.761, 11.753], [2.251, 10.472, 10.343], [0.922, 2.116, 11.34], [8.984, 1.148, 9.431], [2.65, 5.409, 5.601], [6.499, 6.269, 8.57], [5.939, 2.375, 10.164], [4.184, 0.282, 6.023], [2.167, 3.931, 6.142], [0.983, 5.696, 9.667], [8.343, 9.506, 8.039], [10.048, 2.59, 7.475], [7.652, 6.843, 9.541], [5.682, 2.023, 12.842], [9.527, 10.202, 8.937], [7.853, 5.756, 10.739], [0.786, 3.398, 5.438], [3.466, 5.185, 11.577], [2.301, 1.452, 11.07], [9.909, 9.383, 10.262], [4.509, 6.411, 11.94], [0.576, 5.77, 11.233], [2.064, 4.099, 7.776], [3.425, 9.69, 9.54], [3.529, 8.277, 13.316], [1.741, 9.798, 5.803], [8.568, 4.302, 10.899], [8.673, 8.107, 7.245], [3.147, 9.31, 8.0], [10.446, 7.196, 11.632], [7.182, 0.376, 11.453], [7.132, 9.217, 11.514], [3.262, 2.797, 5.737], [2.335, 5.307, 8.847], [7.178, 8.266, 10.196], [7.842, 3.069, 11.749], [6.644, 1.93, 11.54], [0.416, 9.531, 12.785], [0.245, 10.005, 6.337], [4.002, 2.717, 24.671], [5.159, 2.778, 21.086], [10.43, 4.625, 18.931], [1.56, 2.716, 24.732], [9.373, 0.921, 20.558], [2.71, 4.466, 24.306], [9.21, 7.965, 22.717], [3.772, 7.797, 20.608], [0.121, 6.215, 23.207], [9.25, 9.721, 24.667], [5.117, 6.216, 21.053], [4.552, 9.692, 20.844], [5.102, 7.911, 16.012], [0.046, 9.758, 21.071], [3.092, 6.098, 15.645], [9.25, 2.72, 24.67], [6.808, 2.718, 24.724], [2.709, 0.965, 24.305], [6.49, 0.968, 22.906], [2.523, 6.051, 20.84], [7.956, 4.467, 24.298], [3.833, 4.453, 20.656], [1.56, 9.714, 24.73], [0.123, 2.717, 23.201], [9.212, 0.974, 22.714], [3.695, 1.152, 20.434], [6.454, 2.78, 19.282], [2.343, 8.029, 19.207], [7.688, 4.54, 19.244], [7.97, 2.437, 20.554], [2.709, 7.964, 24.307], [3.886, 2.484, 14.793], [7.428, 7.66, 15.826], [5.371, 6.218, 23.197], [6.485, 4.468, 22.907], [7.956, 7.967, 24.299], [7.545, 7.146, 20.356], [3.445, 7.227, 17.261], [3.962, 0.968, 22.72], [9.23, 6.948, 15.713], [6.809, 6.218, 24.723], [4.002, 9.72, 24.677], [9.173, 8.173, 20.62], [3.961, 7.972, 22.72], [6.364, 6.114, 19.251], [7.959, 0.968, 24.297], [1.238, 0.967, 22.916], [0.125, 9.715, 23.2], [10.196, 6.168, 21.063], [1.052, 6.298, 19.423], [10.452, 2.686, 21.069], [5.372, 2.717, 23.198], [7.413, 1.869, 17.768], [2.69, 2.973, 20.142], [8.06, 9.87, 20.331], [1.236, 4.468, 22.92], [1.562, 6.215, 24.738], [4.005, 6.218, 24.674], [2.439, 0.537, 19.077], [6.81, 9.718, 24.725], [0.103, 10.143, 16.295], [4.96, 1.425, 18.904], [9.207, 4.474, 22.715], [3.958, 4.472, 22.717], [9.25, 6.217, 24.678], [9.895, 0.792, 18.605], [1.238, 7.962, 22.918], [8.986, 0.732, 16.753], [5.371, 9.718, 23.201], [9.289, 4.232, 20.556], [5.086, 4.414, 18.984], [6.487, 7.969, 22.908], [4.179, 10.222, 15.044], [4.819, 7.469, 18.84], [7.663, 9.739, 16.117], [5.734, 8.832, 12.244], [9.905, 1.442, 13.19], [4.704, 6.43, 14.373], [1.035, 9.652, 18.265], [8.749, 4.562, 16.685], [7.131, 6.744, 17.536], [6.277, 9.756, 18.543], [0.833, 7.863, 14.803], [6.772, 6.288, 14.567], [10.24, 7.824, 18.934], [8.454, 8.821, 12.369], [2.402, 3.016, 17.458], [9.5, 2.245, 15.652], [2.524, 8.846, 16.655]]}, "structure_after_r2SCAN": {"cell_angstrom": [10.5, 10.5, 30.0], "elements": "O O O O O Si Si O O O O O O O Si O O Si O O O Si Si Si Si O O Si O O O Si O Si O O O O O O O Si O O O Si O Si O O Si Si O O Si O Si O O Si Si O O O Si O Si O O Si O Si O O O O Hf Hf O Hf Hf O O O O O O O O Hf O O Hf Hf O Hf O Hf Hf O O O Hf O Hf Hf O Hf O Hf O O O O Hf O Hf Hf O Hf O Hf O Hf O O O O O O O O O O O O O O O Hf Hf Hf O O Ra O O O Ra Dy Dy Ra O Ra Ra O O O Ra O O", "tags": "00010000110000011110000101110100111110010010011010111110110100111001111021121221221111122221212221111121122211212212122211121112221211222121211211111111111111111", "positions_angstrom": [[8.595, 2.858, 5.262], [7.49, 2.323, 7.573], [4.572, 2.184, 7.857], [3.998, 3.977, 12.606], [8.938, 7.068, 8.514], [7.246, 3.088, 6.164], [4.482, 1.883, 6.268], [7.182, 4.684, 6.446], [2.524, 5.24, 18.035], [4.785, 0.12, 9.54], [0.291, 10.341, 7.927], [3.583, 8.041, 5.81], [9.866, 8.601, 6.221], [5.073, 6.066, 6.375], [10.054, 2.414, 5.865], [9.987, 4.642, 11.637], [1.961, 5.534, 12.082], [4.733, 1.743, 9.373], [3.448, 2.324, 10.126], [5.875, 2.416, 5.584], [7.478, 7.368, 6.412], [3.532, 6.531, 6.414], [8.811, 2.454, 8.495], [4.334, 8.056, 11.971], [6.568, 6.095, 6.949], [8.77, 3.768, 9.405], [3.698, 8.425, 10.53], [4.117, 2.406, 13.213], [2.935, 6.519, 7.935], [3.435, 4.946, 9.996], [10.207, 0.818, 5.527], [3.209, 9.513, 6.398], [3.026, 1.422, 12.467], [10.028, 8.766, 11.755], [2.255, 10.541, 10.245], [0.914, 2.218, 11.084], [8.979, 1.144, 9.409], [2.65, 5.409, 5.601], [6.499, 6.269, 8.57], [6.083, 2.311, 10.064], [4.184, 0.282, 6.023], [2.167, 3.931, 6.142], [0.98, 5.707, 9.647], [8.343, 9.506, 8.039], [10.048, 2.59, 7.475], [7.656, 6.836, 9.547], [5.631, 1.936, 12.692], [9.527, 10.202, 8.937], [7.852, 5.739, 10.73], [0.786, 3.398, 5.438], [3.473, 5.133, 11.597], [2.3, 1.522, 10.971], [9.908, 9.364, 10.244], [4.506, 6.386, 11.907], [0.592, 5.772, 11.225], [2.064, 4.099, 7.776], [3.434, 9.698, 9.546], [3.663, 8.221, 13.413], [1.741, 9.798, 5.803], [8.579, 4.291, 10.906], [8.673, 8.107, 7.245], [3.147, 9.31, 8.0], [10.506, 7.211, 11.62], [7.282, 0.35, 11.457], [7.175, 9.196, 11.51], [3.262, 2.797, 5.737], [2.335, 5.307, 8.847], [7.187, 8.264, 10.172], [7.87, 3.052, 11.758], [6.702, 1.889, 11.493], [0.428, 9.576, 12.755], [0.245, 10.005, 6.337], [4.303, 2.169, 24.793], [5.507, 2.249, 21.225], [10.787, 4.056, 19.099], [1.861, 2.168, 24.854], [9.708, 0.404, 20.667], [3.011, 3.918, 24.428], [9.511, 7.418, 22.839], [4.093, 7.251, 20.701], [0.422, 5.667, 23.329], [9.552, 9.173, 24.789], [5.477, 5.673, 21.16], [4.881, 9.131, 20.985], [5.316, 7.567, 16.108], [0.357, 9.214, 21.185], [3.211, 5.937, 15.56], [9.551, 2.172, 24.792], [7.11, 2.17, 24.846], [3.01, 0.418, 24.427], [6.791, 0.42, 23.028], [2.866, 5.478, 20.893], [8.257, 3.919, 24.42], [4.204, 3.897, 20.774], [1.861, 9.166, 24.852], [0.424, 2.17, 23.323], [9.513, 0.426, 22.836], [4.036, 0.592, 20.556], [6.772, 2.257, 19.39], [2.592, 7.572, 19.426], [8.007, 4.074, 19.414], [8.306, 1.919, 20.655], [3.01, 7.416, 24.429], [4.0, 2.209, 14.767], [7.653, 7.259, 15.813], [5.672, 5.67, 23.319], [6.786, 3.92, 23.029], [8.257, 7.419, 24.421], [7.749, 6.854, 20.185], [3.657, 6.847, 17.257], [4.263, 0.42, 22.842], [9.44, 6.553, 15.676], [7.11, 5.67, 24.845], [4.304, 9.172, 24.799], [9.438, 7.66, 20.731], [4.262, 7.424, 22.842], [6.632, 5.59, 19.227], [8.26, 0.42, 24.419], [1.539, 0.419, 23.038], [0.426, 9.167, 23.322], [10.462, 5.652, 21.18], [1.375, 5.823, 19.528], [10.778, 2.161, 21.215], [5.673, 2.17, 23.32], [7.713, 1.43, 17.859], [3.028, 2.43, 20.345], [8.407, 9.403, 20.441], [1.537, 3.92, 23.042], [1.863, 5.667, 24.86], [4.306, 5.67, 24.796], [2.693, 0.044, 19.273], [7.111, 9.17, 24.847], [0.286, 9.626, 16.501], [5.328, 0.832, 19.083], [9.508, 3.926, 22.837], [4.259, 3.924, 22.839], [9.552, 5.669, 24.8], [10.24, 0.432, 18.717], [1.539, 7.414, 23.04], [9.236, 0.301, 16.86], [5.672, 9.171, 23.323], [9.602, 3.697, 20.683], [5.401, 3.857, 19.085], [6.788, 7.421, 23.03], [4.609, 10.06, 15.334], [5.031, 6.893, 18.899], [7.862, 9.34, 16.17], [5.763, 8.828, 12.21], [10.112, 1.528, 13.162], [4.834, 6.323, 14.309], [1.283, 9.158, 18.43], [9.176, 4.213, 16.836], [7.277, 6.072, 17.415], [6.596, 9.114, 18.676], [1.048, 7.751, 14.777], [6.933, 6.285, 14.303], [10.508, 7.31, 19.051], [8.479, 8.76, 12.356], [2.1, 2.408, 17.903], [9.795, 1.805, 15.767], [2.785, 8.538, 16.844]]}, "notes_on_the_results": {"known_limit": "Where our DFT code holds a lanthanide's 4f shell in the core, it uses pslibrary's PAW files with an added f projector. That projector was set by agreement with VASP, so a repeat in VASP isn't wholly independent. "}, "run_times": ["melt and quench of 2 cells with the learned potential PET-MAD, 64 runs (161 atoms): 2,037 to 5,938 s each on 4 vCPUs (AMD EPYC, Intel Xeon).", "r²SCAN relaxation in our DFT code, 127 runs (161 atoms): 320 to 2,757 s each on 16 vCPUs (AMD EPYC, Intel Xeon).", "HSE06 single point in our DFT code, 4 runs (161 atoms): 553 to 1,303 s each on 16 vCPUs (AMD EPYC, Intel Xeon)."]}